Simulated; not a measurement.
{"material": "amorphous Ti₀.₆Ga₀.₄O₁.₈ on InSb", "family": "amorphous insulators on silicon, germanium and other cubic channels", "design": {"channel": "InSb", "host": "Ti", "guest": "Ga", "share": 0.4, "nitrogen": 0}, "what": "one cell of amorphous Ti₀.₆Ga₀.₄O₁.₈", "formula": "Ga16Ti24O72", "method": "Quenched from the melt with the learned potential PET-MAD, which also gave the vibrations, and relaxed with its cell in r²SCAN (our DFT code). The gap with vibrations is from one snapshot, so its difference from the gap at rest is noisy. A gap is at Γ. It passes over one filled level for every 20 anions, and up to as many empty ones that are spread over fewer than ten atoms. The optical permittivity is from r²SCAN in VASP.", "check_against_measurements": {"summary": "This method failed its check, against internal photoemission from one group on 12 channels and photoemission from seven groups on silicon. Between channels, a change in the insulator's conduction edge over the channel's valence edge was 0.68 eV off (root mean square), where 0.5 was allowed and predicting no change gives 0.70. A change of insulator was 0.69 eV off for electrons, against 0.64, and 0.87 for holes, against 0.92. Without silica, both were about twice as far off as predicting no change. Against internal photoemission, the conduction edges of insulators other than silica lay 0.5 eV too low on silicon, on average, and 0.5 eV too high on germanium. Barriers for holes were 0.7 eV too high on average, and Al₂O₃'s and HfO₂'s on silicon 0.9 to 2.3 eV too high. Nine of the alloy channels weren't compared, SiGe among them. The channel's gap, which the barrier for electrons subtracts, is unchecked, as are the density, the permittivity and the bonds.", "properties": {}}, "caveats": ["By our own rule, a cell is partly crystallised if its cations' strongest Bragg peak is over half a perfect crystal's. Glassy ones have 0.15 to 0.4 of it, and some lie between.", "The hybrid's gaps of these glasses can miss those of real films by about 2 eV either way. Silica's is 9.9 eV against a measured 8.9 (Afanas'ev and Stesmans, 2000)."], "quench_ps": 14.1, "partly_crystallised": false, "density_g_cm3": 3.494, "optical_permittivity_zz": 3.653, "gap_ev": {"r2scan": 3.748, "hse06": 5.021, "dielectric_dependent_pbe0": 5.98, "dielectric_dependent_pbe0_with_vibrations": 5.788}, "cations": {"Ga": {"anions_around": 4.25, "median_bond_angstrom": 1.855}, "Ti": {"anions_around": 4.958, "median_bond_angstrom": 1.889}}, "largest_force_left_ev_angstrom": 0.029, "structure_from_learned_potential": {"lattice_angstrom": [[11.724, 0.0, 0.0], [0.0, 11.724, 0.0], [0.0, 0.0, 11.724]], "sites_fractional": [["O", 0.9535, 0.091, 0.231], ["O", 0.3136, 0.6175, 0.5248], ["O", 0.522, 0.0807, 0.6753], ["O", 0.4287, 0.5978, 0.7566], ["Ti", 0.9913, 0.6326, 0.3814], ["Ti", 0.7414, 0.5371, 0.5907], ["Ga", 0.0898, 0.2913, 0.1499], ["Ti", 0.3304, 0.5292, 0.6519], ["O", 0.0627, 0.2924, 0.5998], ["O", 0.5322, 0.1317, 0.9873], ["O", 0.464, 0.2372, 0.4736], ["Ti", 0.5232, 0.9034, 0.6134], ["O", 0.6331, 0.3406, 0.3566], ["O", 0.6434, 0.4739, 0.1312], ["O", 0.8687, 0.8889, 0.4891], ["Ti", 0.3617, 0.606, 0.3786], ["Ga", 0.2246, 0.3595, 0.8589], ["O", 0.0542, 0.7331, 0.2763], ["O", 0.3295, 0.9804, 0.3546], ["Ga", 0.7567, 0.2894, 0.4398], ["O", 0.7, 0.2274, 0.1253], ["Ga", 0.6132, 0.3398, 0.2028], ["O", 0.4646, 0.8492, 0.9915], ["Ti", 0.5173, 0.3963, 0.4732], ["O", 0.4901, 0.7945, 0.5147], ["O", 0.5135, 0.4151, 0.9275], ["Ti", 0.0043, 0.018, 0.0912], ["O", 0.2937, 0.7396, 0.8863], ["O", 0.7087, 0.1267, 0.4454], ["O", 0.1446, 0.6612, 0.0628], ["O", 0.2445, 0.3912, 0.4699], ["O", 0.9811, 0.8658, 0.085], ["O", 0.3116, 0.2007, 0.6853], ["Ga", 0.0187, 0.855, 0.527], ["O", 0.0354, 0.6963, 0.5204], ["O", 0.5695, 0.6376, 0.9116], ["O", 0.684, 0.4666, 0.7339], ["O", 0.6768, 0.9063, 0.6345], ["O", 0.8839, 0.9047, 0.8164], ["Ti", 0.1977, 0.1262, 0.9492], ["Ti", 0.3711, 0.072, 0.7208], ["Ti", 0.2473, 0.0088, 0.482], ["O", 0.2422, 0.402, 0.7093], ["Ti", 0.8529, 0.2108, 0.164], ["O", 0.1189, 0.9368, 0.4507], ["O", 0.3291, 0.9665, 0.6132], ["O", 0.4752, 0.912, 0.211], ["O", 0.3292, 0.0406, 0.8692], ["Ti", 0.1749, 0.6449, 0.8982], ["O", 0.1355, 0.9579, 0.1915], ["Ti", 0.2204, 0.287, 0.5771], ["Ga", 0.9584, 0.1658, 0.6587], ["Ti", 0.0285, 0.9285, 0.8036], ["O", 0.9427, 0.3171, 0.107], ["O", 0.9445, 0.1234, 0.4987], ["O", 0.4448, 0.4765, 0.3651], ["O", 0.811, 0.085, 0.6675], ["Ti", 0.7028, 0.1306, 0.9683], ["Ga", 0.7655, 0.7662, 0.4589], ["O", 0.2419, 0.5713, 0.2886], ["Ti", 0.5659, 0.1459, 0.5308], ["Ti", 0.0486, 0.6654, 0.6918], ["O", 0.19, 0.4077, 0.1696], ["Ga", 0.7543, 0.9669, 0.7572], ["O", 0.1855, 0.6093, 0.7262], ["O", 0.1192, 0.1548, 0.0822], ["O", 0.4759, 0.85, 0.7587], ["Ti", 0.1073, 0.7956, 0.1518], ["O", 0.5833, 0.7005, 0.1296], ["O", 0.0957, 0.9974, 0.941], ["O", 0.1306, 0.2327, 0.8648], ["Ti", 0.5161, 0.8694, 0.3727], ["Ga", 0.2445, 0.5462, 0.1186], ["O", 0.6613, 0.8359, 0.3676], ["O", 0.8602, 0.0962, 0.0383], ["Ga", 0.9548, 0.4025, 0.6192], ["O", 0.4415, 0.4306, 0.6079], ["O", 0.281, 0.8111, 0.1539], ["O", 0.3253, 0.0562, 0.0857], ["Ti", 0.4654, 0.2823, 0.9991], ["Ga", 0.5534, 0.513, 0.8097], ["Ti", 0.5497, 0.5675, 0.0611], ["Ga", 0.4362, 0.0039, 0.9854], ["Ga", 0.992, 0.1784, 0.3624], ["Ga", 0.8105, 0.0325, 0.5165], ["O", 0.6532, 0.2786, 0.5889], ["O", 0.6225, 0.5146, 0.507], ["O", 0.0415, 0.7087, 0.8478], ["O", 0.8423, 0.653, 0.3818], ["Ga", 0.1661, 0.4206, 0.3358], ["O", 0.7034, 0.2397, 0.8654], ["O", 0.4689, 0.3122, 0.1449], ["Ti", 0.4476, 0.7709, 0.1498], ["O", 0.0626, 0.8334, 0.6765], ["O", 0.8835, 0.297, 0.7166], ["O", 0.2128, 0.4932, 0.9408], ["O", 0.1061, 0.2661, 0.3072], ["Ga", 0.7263, 0.3049, 0.7268], ["O", 0.3199, 0.2661, 0.9525], ["O", 0.8308, 0.4118, 0.5196], ["O", 0.2084, 0.1551, 0.491], ["O", 0.9461, 0.5458, 0.673], ["Ti", 0.2928, 0.9611, 0.2032], ["O", 0.4353, 0.7281, 0.3118], ["O", 0.0312, 0.4872, 0.3789], ["Ti", 0.4475, 0.747, 0.8629], ["O", 0.0452, 0.0549, 0.7215], ["O", 0.5264, 0.999, 0.4719], ["O", 0.684, 0.0039, 0.8895], ["O", 0.3939, 0.5988, 0.0964], ["O", 0.7509, 0.6872, 0.5933], ["O", 0.858, 0.262, 0.3213]]}, "structure_after_r2scan": {"lattice_angstrom": [[12.091, 0.054, -0.269], [0.054, 11.526, 0.06], [-0.269, 0.06, 11.657]], "sites_fractional": [["O", 0.9655, 0.0932, 0.2392], ["O", 0.3111, 0.6185, 0.5209], ["O", 0.5122, 0.0663, 0.6714], ["O", 0.4269, 0.5994, 0.7552], ["Ti", 0.9968, 0.6353, 0.364], ["Ti", 0.7301, 0.5352, 0.593], ["Ga", 0.0841, 0.2953, 0.1391], ["Ti", 0.331, 0.5269, 0.6483], ["O", 0.0505, 0.2981, 0.618], ["O", 0.5348, 0.1287, 0.9925], ["O", 0.4738, 0.2308, 0.4619], ["Ti", 0.5417, 0.8948, 0.6234], ["O", 0.6401, 0.3486, 0.363], ["O", 0.6434, 0.4773, 0.1367], ["O", 0.8623, 0.8909, 0.4727], ["Ti", 0.3624, 0.5988, 0.3787], ["Ga", 0.2331, 0.359, 0.8594], ["O", 0.0739, 0.7333, 0.2709], ["O", 0.3123, 0.0141, 0.3562], ["Ga", 0.7683, 0.2919, 0.4317], ["O", 0.7059, 0.2245, 0.1396], ["Ga", 0.6181, 0.3391, 0.2081], ["O", 0.4603, 0.8536, 0.9962], ["Ti", 0.5166, 0.3905, 0.4772], ["O", 0.5052, 0.7828, 0.5227], ["O", 0.5161, 0.4204, 0.9323], ["Ti", 0.0089, 0.0232, 0.0994], ["O", 0.297, 0.7473, 0.8813], ["O", 0.7103, 0.1385, 0.454], ["O", 0.1535, 0.6661, 0.053], ["O", 0.2317, 0.3879, 0.4719], ["O", 0.9867, 0.8689, 0.0851], ["O", 0.3077, 0.1856, 0.6498], ["Ga", 0.01, 0.8559, 0.5122], ["O", 0.0302, 0.6932, 0.5112], ["O", 0.565, 0.6454, 0.915], ["O", 0.68, 0.473, 0.7423], ["O", 0.6816, 0.8784, 0.6686], ["O", 0.8932, 0.9028, 0.839], ["Ti", 0.199, 0.1166, 0.947], ["Ti", 0.3642, 0.0557, 0.7065], ["Ti", 0.225, 0.0186, 0.477], ["O", 0.2489, 0.3963, 0.7075], ["Ti", 0.8595, 0.2134, 0.1722], ["O", 0.1102, 0.9326, 0.4361], ["O", 0.3032, 0.9562, 0.6036], ["O", 0.4613, 0.9148, 0.2267], ["O", 0.3288, 0.0436, 0.8603], ["Ti", 0.1835, 0.6514, 0.8898], ["O", 0.1421, 0.9626, 0.1889], ["Ti", 0.2003, 0.2883, 0.5808], ["Ga", 0.9519, 0.1625, 0.6682], ["Ti", 0.0308, 0.9182, 0.8095], ["O", 0.9371, 0.3209, 0.1055], ["O", 0.9388, 0.1275, 0.5062], ["O", 0.44, 0.4647, 0.3641], ["O", 0.8112, 0.0718, 0.6693], ["Ti", 0.7047, 0.1287, 0.9821], ["Ga", 0.7758, 0.7579, 0.4318], ["O", 0.247, 0.5656, 0.2822], ["Ti", 0.5712, 0.1452, 0.5373], ["Ti", 0.0494, 0.669, 0.6836], ["O", 0.1863, 0.4088, 0.1551], ["Ga", 0.766, 0.9606, 0.7728], ["O", 0.1851, 0.6111, 0.7193], ["O", 0.1116, 0.1574, 0.0706], ["O", 0.4636, 0.8591, 0.7575], ["Ti", 0.1158, 0.7997, 0.1449], ["O", 0.5754, 0.7049, 0.1358], ["O", 0.1101, 0.9852, 0.9428], ["O", 0.1429, 0.2308, 0.8565], ["Ti", 0.5231, 0.8578, 0.3821], ["Ga", 0.2489, 0.5448, 0.1097], ["O", 0.6589, 0.8234, 0.354], ["O", 0.8605, 0.0977, 0.0479], ["Ga", 0.9422, 0.4036, 0.6407], ["O", 0.4395, 0.4285, 0.6058], ["O", 0.283, 0.8152, 0.1551], ["O", 0.3214, 0.0601, 0.0792], ["Ti", 0.4712, 0.2828, 0.0004], ["Ga", 0.5522, 0.5177, 0.8133], ["Ti", 0.5473, 0.57, 0.0646], ["Ga", 0.432, 0.0103, 0.983], ["Ga", 0.0138, 0.1786, 0.3776], ["Ga", 0.814, 0.0356, 0.5136], ["O", 0.6337, 0.2741, 0.6141], ["O", 0.612, 0.5199, 0.5089], ["O", 0.0559, 0.7259, 0.84], ["O", 0.8534, 0.6634, 0.3422], ["Ga", 0.1664, 0.4212, 0.3249], ["O", 0.7017, 0.2454, 0.8834], ["O", 0.4774, 0.3113, 0.1476], ["Ti", 0.4416, 0.7712, 0.1544], ["O", 0.0409, 0.8379, 0.665], ["O", 0.8726, 0.2918, 0.7287], ["O", 0.2236, 0.4972, 0.9351], ["O", 0.1061, 0.2715, 0.2956], ["Ga", 0.7205, 0.3073, 0.7423], ["O", 0.3296, 0.2676, 0.9526], ["O", 0.8204, 0.4115, 0.5317], ["O", 0.1532, 0.1597, 0.4825], ["O", 0.9507, 0.5498, 0.688], ["Ti", 0.2968, 0.9691, 0.2059], ["O", 0.4358, 0.721, 0.316], ["O", 0.0332, 0.4884, 0.3582], ["Ti", 0.4452, 0.7532, 0.8645], ["O", 0.0419, 0.0528, 0.7325], ["O", 0.5471, 0.988, 0.4783], ["O", 0.6922, 0.0041, 0.8976], ["O", 0.3946, 0.6011, 0.096], ["O", 0.7685, 0.6791, 0.5676], ["O", 0.8735, 0.265, 0.3288]]}, "run_times": ["r²SCAN and HSE06 on the channel's crystal in our DFT code (8 atoms): 59 s on 16 vCPUs (AMD EPYC).", "melt, quench and vibrations of the glass with PET-MAD, 6 runs (112 atoms): 2,426 to 2,593 s each on 4 vCPUs (AMD EPYC).", "r²SCAN relaxation of the glass in our DFT code, 6 runs (112 atoms): 169 to 519 s each on 16 vCPUs (AMD EPYC).", "levels of the glass in our DFT code, once with HSE06 and twice with dielectric-dependent PBE0, 6 runs (112 atoms): 354 to 638 s each on 16 vCPUs (AMD EPYC).", "melt and quench of the insulator on the channel with PET-MAD, 10 runs (296 atoms): 779 to 1,493 s each on 16 vCPUs (Intel Xeon).", "r²SCAN relaxation of the stack in our DFT code, 10 runs (296 atoms): 512 to 1,084 s each on 16 vCPUs (AMD EPYC, Intel Xeon)."]}